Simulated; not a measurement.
{"formula": "ScCu2", "space_group": "I4/mmm", "property": "relaxed structure and ground state", "method": {"name": "vdW-DF2", "program": "VASP 6.6.1", "in_general": "The crystal is relaxed with density functional theory in VASP, a plane-wave PAW code, using vdW-DF2, a nonlocal van der Waals functional, with spin. DFT starts from a learned potential's guess (PET-MAD or PET-OMat) where that lies near the starting structure, and from the starting structure too where the guess goes far. A few collinear magnetic orders are tried wherever a moment survives, and the relaxation keeps the starting symmetry unless such an order lowers it. All this is at 0 K, for perfectly ordered crystals, without zero-point energy, spin–orbit coupling or a Hubbard U. VASP gives the energies, forces and stresses, and our own optimiser moves the atoms and the cell, with the stress corrected for the finite cutoff."}, "structure": {"cell": {"a": 3.422, "c": 8.421}, "sites": [["Sc", "2a", 0, 0, 0], ["Cu", "4e", 0, 0, 0.3319]], "relaxed_in": "vdW-DF2", "starting_structure": "a calculated one from the Materials Project", "before_relaxation": {"space_group": "I4/mmm", "cell": {"a": 3.276, "c": 8.326}, "sites": [["Sc", "2a", 0, 0, 0], ["Cu", "4e", 0, 0, 0.3262]]}}, "values": {"volume_Å3_per_atom": 16.43, "density_g_per_cm3": 5.79, "formation_energy_eV_per_atom": -0.338, "band_gap_eV": 0.0, "magnetic_order": "none"}, "notes_on_the_results": {"notes": ["Relaxed ScCu₂: space group I4/mmm, 3 atoms in the primitive cell, 16.43 Å³ per atom, 5.79 g/cm³", "Neighbours: Sc has 10 Cu (2 at 2.79 and 8 at 2.80 Å) and 4 Sc at 3.42 Å. Cu has 5 Cu (4 at 2.78 and 1 at 2.83 Å) and 5 Sc (1 at 2.79 and 4 at 2.80 Å).", "Formation energy: −0.338 eV per atom, from hcp Sc (space group P6_3/mmc) and fcc Cu (space group Fm-3m).", "Magnetism: no moments. No lower state came from starting with parallel spins.", "Band gap (vdW-DF2): none, so it is a metal. The density of states at the Fermi level, averaged over about 0.1 eV, is 0.43 per eV per atom."]}, "run_times": {"this_calculation": ["VASP, vdW-DF2 single point, 3 runs (3 atoms, light settings): from 22 s (128 k-points, spin-polarised) to 45 s (512 k-points, spin-polarised) on 16 vCPUs, summing to 1.9 min.", "The learned potential PET-OMat, finite-difference Hessian to precondition DFT's relaxation, 2 runs (3 atoms): 8 to 9 s each on 4 vCPUs (Intel Xeon).", "VASP, vdW-DF2 relaxation, 2 runs (3 atoms): 2.3 min (400 k-points, 5 steps) and 2.4 min (2,304 k-points, 3 steps) on 16 vCPUs (Intel Xeon).", "VASP, vdW-DF2 single point with band energies (3 atoms, 864 k-points, bands at 199 k-points): 59 s on 16 vCPUs (Intel Xeon).", "Together these used 2.0 vCPU-hours."]}}